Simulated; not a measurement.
{"formula": "C11H12N2O2", "space_group": "P2_1", "property": "orbital make-up of the electronic states", "method": {"name": "r²SCAN+rVV10, with Löwdin's projections of the states", "program": "our DFT code", "known_error": "In our tests on 61 crystals, our DFT code and VASP agreed within 0.05 eV on a centre and 1 point on a share nine times in ten, but another choice of orbitals often changes a share by 10 to 60% of itself, and typically moves a centre by 0.1 eV, or by 0.3 for an early metal's d and 0.7 for a metal's p."}, "notes": ["Our DFT code projects the states on free atoms' orbitals, made orthogonal by Löwdin's method, and our own script averages over energy, so counts and shares are approximate.", "A shell's centre is the mean energy of the middle 80% of its filled states, over all its element's atoms, and its marks are the means around their 10% and 90% points. Its count includes its share of the bonds, so a formally empty shell has one too.", "Energies are from the valence-band top, and states are counted down to −12 eV. A shell may have gaps between its marks, so its centre is a mean and needn't be a level. Weight in a distant band can pull a mark far out, and the centre too.", "The shares of the highest filled and the lowest empty state are means over any states that are degenerate with them. Those within 0.3 eV can differ, since a flatter band nearby can outweigh that state.", "The rest of the states lies in shells that aren't named, such as most elements' outer s, or in no orbital, as between the atoms.", "The remaining notes are on the crystal's structure and ground state.", "In a crystal of molecules, the gap in r²SCAN+rVV10 was typically 35 to 45% narrower than by G₀W₀ in our tests."], "caution": "Some of these results are doubtful; see the notes after them.", "values": {"filled_shells": {"C 2p": {"electrons_per_atom": 2.7, "centre_eV": -5.0, "lower_mark_eV": -9.4, "upper_mark_eV": -1.3}, "H 1s": {"electrons_per_atom": 0.7, "centre_eV": -5.92, "lower_mark_eV": -10.1, "upper_mark_eV": -3.0}, "O 2p": {"electrons_per_atom": 4.7, "centre_eV": -3.35, "lower_mark_eV": -7.0, "upper_mark_eV": -0.8}, "N 2p": {"electrons_per_atom": 3.7, "centre_eV": -5.78, "lower_mark_eV": -10.3, "upper_mark_eV": -1.0}}, "shares_within_0.3_eV_of_the_valence_band_top_percent": {"C 2p": 70, "N 2p": 19, "O 2p": 10, "the rest": 1}, "shares_within_0.3_eV_of_the_conduction_band_bottom_percent": {"C 2p": 80, "O 2p": 10, "H 1s": 2, "N 2p": 2, "the rest": 7}, "shares_of_the_highest_filled_state_percent": {"C 2p": 72, "N 2p": 18, "O 2p": 8, "the rest": 1}, "shares_of_the_lowest_empty_state_percent": {"C 2p": 79, "O 2p": 12, "H 1s": 2, "N 2p": 1, "the rest": 5}}, "structure": {"cell": {"a": 4.799, "b": 9.873, "c": 10.199, "beta": 100.95}, "sites": [["C", "2a", 0.0109, 0, 0.3337], ["C", "2a", 0.0215, 0.6333, 0.4801], ["C", "2a", 0.1866, 0.0546, 0.9735], ["C", "2a", 0.2152, 0.699, 0.6024], ["C", "2a", 0.2043, 0.5602, 0.3946], ["C", "2a", 0.2492, 0.5875, 0.7083], ["C", "2a", 0.2716, 0.1861, 0.9519], ["C", "2a", 0.279, 0.9491, 0.9023], ["C", "2a", 0.4451, 0.2116, 0.8603], ["C", "2a", 0.4554, 0.9725, 0.8112], ["C", "2a", 0.4618, 0.605, 0.2107], ["H", "2a", 0.0515, 0.0334, 0.045], ["H", "2a", 0.1154, 0.2085, 0.5788], ["H", "2a", 0.1013, 0.7855, 0.6329], ["H", "2a", 0.2016, 0.2707, 1.0052], ["H", "2a", 0.2088, 0.7364, 0.2926], ["H", "2a", 0.2627, 0.6241, 0.8104], ["H", "2a", 0.2163, 0.846, 0.9189], ["H", "2a", 0.3058, 0.9836, 0.5091], ["H", "2a", 0.415, 0.7346, 0.579], ["H", "2a", 0.4356, 0.5237, 0.7082], ["H", "2a", 0.4686, 0.3896, 0.2413], ["H", "2a", 0.5101, 0.3142, 0.8431], ["O", "2a", 0.0936, 0.9098, 0.2668], ["O", "2a", 0.2854, 0.4429, 0.4208], ["N", "2a", 0.1397, 0.0374, 0.4575], ["N", "2a", 0.283, 0.6387, 0.2999]], "relaxed_in": "r²SCAN+rVV10", "starting_structure": "a measured one from the Crystallography Open Database"}, "ground_state": {"method": "r²SCAN+rVV10", "program": "our DFT code", "energy_above_hull_meV_per_atom": 146, "magnetic_order": "none"}, "notes_on_the_results": {"notes": ["What a shell has below the lowest energy that is counted, as in the 2s bands of N, O and F, is left out, so its count can be short. That limit may run through a band here, so the marks and centres of H 1s and N 2p may depend on it.", "The remaining notes are on the crystal's structure and ground state.", "Its volume ends 6% smaller than in the measured structure from which it began. The calculation leaves out thermal and zero-point expansion."]}, "run_times": {"this_property": ["Our DFT code, r²SCAN+rVV10 single point with density of states (54 atoms, 54 k-points, 432-point k-mesh for the density of states): 2.3 min on 16 vCPUs (AMD EPYC)."]}}